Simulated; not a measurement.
{"formula": "Mg3Al14O24", "space_group": "Cm", "property": "Seebeck coefficient against doping and temperature", "of": {"carriers": "holes"}, "method": {"name": "Boltzmann equation at a constant relaxation time, on HSE06's bands with spin–orbit coupling, as our own script fitted them to its levels and r²SCAN's", "program": "The DFT code and BoltzTraP2 26.3.1", "known_error": "In our only tests with gaps over 1 eV in r²SCAN, on three oxides and TiCoSb, whose gaps reach 2.2 eV, it fell short of all 14 measured coefficients, typically by a third. Our checks add no k-points between the lines that a note describes, so a value can occasionally be off by several times what they show, above all where many bands cross near an edge, as in a supercell."}, "notes": ["Each mass is that of one parabolic band with as many holes and the same conductivity or Seebeck coefficient.", "While one sign of carrier conducts, the coefficient depends on how the relaxation time changes with energy, and not on its length. The second set of values has scattering in proportion to the density of states, which in doped crystals missed measurements by more, nearly always falling short, and sometimes had the wrong sign.", "The highest power factor is sought among the dopings of 10¹⁷ to 10²¹ per cm³ that give the coefficient the carriers' own sign, and leave the Fermi level within 0.5 eV of the gap.", "Doping only moves the Fermi level in the static crystal's bands, which is crude at 10²¹ per cm³. Phonon drag and polarons are left out, and whether the crystal can be so doped or so heated isn't calculated.", "The remaining notes are on the crystal's structure and ground state.", "The gap in r²SCAN is typically 20 to 30% too narrow, by our tests."], "caution": "Some of these results are doubtful; see the notes after them.", "structure": {"cell": {"a": 18.573, "b": 5.679, "c": 8.019, "beta": 114.62}, "sites": [["Mg", "2a", 0, 0, 0], ["Mg", "2a", 0.1724, 0, 0.4174], ["Mg", "2a", 0.5067, 0, 0.755], ["Al", "2a", 0.0913, 0, 0.7106], ["Al", "2a", 0.3333, 0, 0.3383], ["Al", "2a", 0.4166, 0, 0.0467], ["Al", "2a", 0.588, 0, 0.2076], ["Al", "2a", 0.668, 0, 0.672], ["Al", "2a", 0.752, 0, 0.3736], ["Al", "2a", 0.8396, 0, 0.0851], ["Al", "2a", 0.9195, 0, 0.5448], ["Al", "4b", 0.004, 0.2481, 0.3804], ["Al", "4b", 0.1732, 0.2453, 0.0374], ["Al", "4b", 0.3337, 0.242, 0.7231], ["O", "2a", 0.0773, 0, 0.462], ["O", "2a", 0.0963, 0, 0.953], ["O", "2a", 0.2467, 0, 0.1356], ["O", "2a", 0.2669, 0, 0.6333], ["O", "2a", 0.4134, 0, 0.8079], ["O", "2a", 0.4235, 0, 0.2989], ["O", "2a", 0.5816, 0, 0.4526], ["O", "2a", 0.5979, 0, 0.9872], ["O", "2a", 0.7517, 0, 0.1263], ["O", "2a", 0.7557, 0, 0.6238], ["O", "2a", 0.9064, 0, 0.7604], ["O", "2a", 0.9242, 0, 0.3048], ["O", "4b", 0.0005, 0.2216, 0.608], ["O", "4b", 0.0052, 0.2798, 0.151], ["O", "4b", 0.1614, 0.2519, 0.7937], ["O", "4b", 0.1711, 0.2807, 0.279], ["O", "4b", 0.3358, 0.2706, 0.4615], ["O", "4b", 0.3471, 0.2528, 0.9654]], "relaxed_in": "r²SCAN", "starting_structure": "a calculated one from the Materials Project"}, "values": {"net_doping_per_cm3": [1e+18, 1e+19, 1e+20, 1e+21], "seebeck_coefficient_microvolt_per_K": {"300 K": [724, 525, 326, 123], "600 K": [745, 547, 347, 137], "900 K": [756, 558, 359, 151]}, "seebeck_coefficient_with_scattering_by_density_of_states_microvolt_per_K": {"300 K": [737, 539, 341, 142], "600 K": [757, 558, 359, 148], "900 K": [766, 568, 369, 160]}, "seebeck_coefficient_by_axis_microvolt_per_K": {"best conducting": {"300 K": [734, 536, 336, 130], "600 K": [749, 550, 351, 139], "900 K": [758, 560, 360, 151]}, "second": {"300 K": [661, 462, 262, 42], "600 K": [696, 497, 297, 87], "900 K": [719, 520, 321, 115]}, "third": {"300 K": [746, 548, 350, 162], "600 K": [789, 591, 392, 187], "900 K": [802, 604, 405, 199]}}, "conductivity_over_relaxation_time_1e18_per_ohm_m_s": {"300 K": [0.0024, 0.024, 0.24, 2.1], "600 K": [0.0018, 0.018, 0.17, 1.5], "900 K": [0.0014, 0.014, 0.14, 1.2]}, "conductivity_over_relaxation_time_by_axis_1e18_per_ohm_m_s": {"best conducting": {"300 K": [0.006, 0.06, 0.6, 5.6], "600 K": [0.0047, 0.047, 0.46, 4.2], "900 K": [0.0037, 0.037, 0.36, 3.2]}, "second": {"300 K": [0.001, 0.01, 0.097, 0.56], "600 K": [0.00047, 0.0047, 0.045, 0.31], "900 K": [0.0003, 0.003, 0.029, 0.22]}, "third": {"300 K": [0.00013, 0.0013, 0.013, 0.13], "600 K": [0.00013, 0.0013, 0.013, 0.14], "900 K": [0.00013, 0.0013, 0.013, 0.13]}}, "fermi_level_below_the_valence_band_top_eV": {"300 K": [-0.17, -0.11, -0.05, 0.02], "600 K": [-0.38, -0.26, -0.14, 0.0], "900 K": [-0.6, -0.42, -0.24, -0.04]}, "conductivity_mass_in_electron_masses": {"300 K": [12, 12, 12, 13], "600 K": [16, 16, 16, 18], "900 K": [21, 21, 21, 24]}, "seebeck_mass_in_electron_masses": {"300 K": [6.0, 5.9, 5.8, 4.6], "600 K": [3.5, 3.5, 3.4, 2.7], "900 K": [2.6, 2.6, 2.5, 2.0]}, "highest_power_factor_over_relaxation_time_1e10_W_per_m_K2_s": {"300 K": 3.9, "600 K": 3.4, "900 K": 3.0}, "doping_at_that_power_factor_per_cm3": {"300 K": 5e+20, "600 K": 5e+20, "900 K": 6e+20}, "seebeck_coefficient_at_that_power_factor_microvolt_per_K": {"300 K": 189, "600 K": 200, "900 K": 201}, "gap_of_these_bands_eV": 6.43}, "ground_state": {"method": "r²SCAN", "program": "dft", "energy_above_hull_meV_per_atom": 21, "magnetic_order": "none"}, "notes_on_the_results": {"notes": ["The holes are so heavy that they may hop rather than move in bands, which the calculation assumes.", "The bands are r²SCAN's, corrected by a fit to HSE06's own levels at 34 k-points. Near the edges the fit misses a point that is left out of it by about 1 meV, on average.", "The bands have a gap of 6.43 eV, against a gap of 5.41 eV in r²SCAN with spin–orbit coupling.", "Within 0.3 eV of their top, the valence bands have maxima at the zone-boundary point k = (0.5, 0.5, −0.5) (one valley). Here k is in the reciprocal axes of the conventional cell. Valleys with a barrier of under 15 meV between them count as one. Where two bands cross, the interpolation can make the crossing look like a valley.", "The sums count the calculated bands' states within 1.2 eV of the band edges, with BoltzTraP2's limit on the Fermi function's argument (fd._FD_XMAX) set to 60. For the second set, our script finds the mean squared velocity at each energy in bins of 0.005 meV, on up to eight randomly shifted k-meshes.", "BoltzTraP2 interpolated the bands from 430 k-points that symmetry leaves distinct, and misses further points near the edges by about 1 meV. The crystal's lattice planes lie up to 8.4 Å apart, so each k-point near a band edge was put on a line of 16 across the zone, at right angles to those planes. As a check, the sums were repeated with lines of half as many, and with a Fourier series that is smoother from one line to the next, each time with other random shifts. That changes the given tables of Seebeck coefficients and conductivities by 1% or less, with a coefficient's size taken as at least 86 μV/K and at most 500.", "The values without an axis are for grains of all orientations side by side. In so low a symmetry the axes are the conductivity's principal ones, which are found anew at each doping and temperature. It can conduct under 5% as well along the third as it does at best, so the coefficient there is of little use."]}, "run_times": {"this_property": ["r²SCAN+SOC single point with band energies, 5 runs (41 atoms, 24 k-points): from 23 s (bands at 4 k-points) to 74 s (bands at 40 k-points) on 16 vCPUs (AMD EPYC), summing to 4.8 min.", "Gaussian-process model of a hybrid's correction to the bands, 3 runs: 1 to 2 s each on 4 vCPUs (AMD EPYC), summing to 5 s.", "HSE06+SOC single point with band energies, 4 runs (41 atoms, 9 k-points, light settings): from 1.7 min (bands at 6 k-points) to 2.3 min (bands at 9 k-points) on 32 vCPUs (AMD EPYC), summing to 7.9 min.", "r²SCAN+SOC single point with band energies, 5 runs (41 atoms, 24 k-points, bands at 64 k-points): 2.3 to 5.8 min each on 16 vCPUs (Intel Xeon), summing to 21 min.", "BoltzTraP2, band interpolation and Boltzmann transport, 3 runs (41 atoms, 20 bands): from 30 s (296 irreducible k-points) to 33 s (430 irreducible k-points) on 4 vCPUs (AMD EPYC), summing to 93 s.", "BoltzTraP2, band interpolation and search for valleys (41 atoms, 20 bands, 116 irreducible k-points): 3 s on 4 vCPUs (AMD EPYC).", "Together these used 11 vCPU-hours."]}}